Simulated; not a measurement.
{"formula": "La2CoPtO6", "space_group": "P2_1/c", "property": "effective masses", "method": {"name": "r²SCAN+U without spin–orbit coupling or phonons, as the bare bands' conductivity masses, averaged over each edge's carriers at 300 K", "program": "The DFT code and BoltzTraP2 26.3.1", "known_error": "We have no test on magnets, whose masses depend strongly on the functional and the U."}, "notes": ["A carrier's mass is the harmonic mean over directions.", "The distance to the next band is the least at one k-point, among the states within 0.1 eV of the edge.", "Spin–orbit coupling on its heavy atoms can change the masses markedly.", "The moments are held in their order, which a real crystal may have lost at 300 K. Another order, even of nearly the same energy, can halve or double a heavy mass.", "These masses can depend strongly on the U, and with the same U two codes differed by a quarter in one of our tests. Real carriers in such a crystal may hop as small polarons, which are left out.", "The remaining notes are on the crystal's structure and ground state.", "In our tests on oxides, the gap in r²SCAN with a U missed measured ones by 0.5 eV on average, and was about as often too wide as too narrow.", "r²SCAN+U can choose the wrong magnetic order, or give one to a crystal that really has none."], "caution": "Some of these results are doubtful; see the notes after them.", "structure": {"cell": {"a": 5.576, "b": 5.719, "c": 9.688, "beta": 125.13}, "sites": [["La", "4e", 0.2385, 0.0482, 0.7501], ["Co", "2a", 0, 0, 0], ["Pt", "2d", 0.5, 0, 0.5], ["O", "4e", 0.1611, 0.2022, 0.4543], ["O", "4e", 0.251, 0.7105, 0.4518], ["O", "4e", 0.3403, 0.024, 0.2521]], "relaxed_in": "r²SCAN+U (U = 2.3 eV on Co)", "starting_structure": "a calculated one from the Open Quantum Materials Database"}, "values": {"electron_mass_mₑ": 2.5, "electron_masses_by_direction_mₑ": {"along b": 2.1, "at 22° from a": 2.4, "at 22° from the normal to the ab plane": 3.4}, "electron_density_of_states_mass_mₑ": 4.3, "effective_density_of_conduction_states_at_300_K_per_cm3": 2.3e+20, "distance_to_the_next_conduction_band_of_its_spin_eV": 0.0, "hole_mass_mₑ": 2.3, "hole_masses_by_direction_mₑ": {"at 15° from the normal to the ab plane": 1.4, "along b": 3.1, "at 15° from a": 3.4}, "hole_density_of_states_mass_mₑ": 2.3, "effective_density_of_valence_states_at_300_K_per_cm3": 8.8e+19, "distance_to_the_next_valence_band_of_its_spin_eV": 0.0}, "ground_state": {"method": "r²SCAN+U", "program": "dft", "energy_above_hull_meV_per_atom": 0, "magnetic_order": "antiferromagnetic"}, "notes_on_the_results": {"notes": ["Two bands of one spin meet at the conduction bottom.", "The magnetic cell is twice as large as the crystal's primitive cell. That folds the bands, so the next band can be the same one, brought from another wavevector."]}, "run_times": {"this_property": ["r²SCAN+U single point with band energies, 8 runs (40 atoms, 80 k-points, spin-polarised): from 65 s (bands at 37 k-points) to 3.2 min (bands at 271 k-points) on 16 vCPUs (AMD EPYC), summing to 19 min.", "BoltzTraP2, band interpolation and Boltzmann transport (40 atoms, 30 bands, 567 irreducible k-points): 41 s on 4 vCPUs (AMD EPYC).", "Together these used 5.1 vCPU-hours."]}}